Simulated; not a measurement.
{"formula": "BaHI3O9", "space_group": "P2_1/c", "property": "point defect", "of": {"defect": "interstitial Ba"}, "method": {"name": "r²SCAN supercell at one k-point, searched from several starting structures in PBEsol, relaxed in VASP, given its energies by single points in our DFT code, corrected for its size, and set against HSE06's band edges", "program": "VASP 6.6.1 for the supercells' structures, with our DFT code for their energies, our DFT code for the band edges and the permittivity, and pydefect 0.10.1 for the correction", "known_error": "This sort of defect wasn't checked systematically, but donors' levels deeper than 0.1 eV were 0.4 eV from measured ones on average, and anion vacancies' 0.6 eV; formation energies were 0.5 eV off for Schottky and Frenkel pairs, nearly all in halides, and a like calculation of neutral oxygen vacancies was 0.8 eV off. All those tests but the oxygen vacancies' had VASP's energies for the supercells, and not our DFT code's. The cells weren't relaxed again in our DFT code, which would usually change the energies only slightly."}, "notes": ["Charges from +2 to 0 were calculated, in a supercell of 112 atoms whose images lie 11.2 Å apart. There, at one mean-value k-point, away from Γ, VASP relaxed seven defect structures with PBEsol, and then, with r²SCAN, the best at each charge that the defect held. A relaxation stops, often at its first step in the second functional, once it is predicted to gain under 4 meV more in the first or 8 meV in the second, and that gain is counted. One that runs out of steps may have up to 50 meV left. The size correction (after Kumagai and Oba) uses a static permittivity of 9.0 to 11.4 by axis.", "Only its likeliest places were calculated, so a lower one may have been missed. Only the nearest neighbours are listed, so longer bonds may be left out. HSE06 often makes so wide a gap too narrow, by a few tenths of an eV or, in the widest, by over 2 eV, so levels may lie further from one edge or both than is given, and one just inside the true gap may be missed. The edges' error also passes into the formation energies of charged states, and of those with a shallow or localised carrier.", "The remaining notes are on the crystal's structure and ground state.", "The gap in r²SCAN is typically 20 to 30% too narrow, by our tests.", "With spin–orbit coupling a gap in r²SCAN is usually too narrow, so it needn't be nearer the real one than the gap without."], "caution": "Some of these results are doubtful; see the notes after them.", "structure": {"cell": {"a": 7.793, "b": 8.038, "c": 13.849, "beta": 92.76}, "sites": [["Ba", "4e", 0.1513, 0.2041, 0.001], ["H", "4e", 0.2817, 0.6635, 0.6759], ["I", "4e", 0.0299, 0.5095, 0.2318], ["I", "4e", 0.3219, 0.6696, 0.9667], ["I", "4e", 0.4335, 0.2054, 0.2715], ["O", "4e", 0.0071, 0.1889, 0.6701], ["O", "4e", 0.0527, 0.5469, 0.6526], ["O", "4e", 0.1623, 0.1031, 0.3287], ["O", "4e", 0.1804, 0.5526, 0.0415], ["O", "4e", 0.2329, 0.6277, 0.4874], ["O", "4e", 0.3375, 0.7019, 0.7367], ["O", "4e", 0.3378, 0.1005, 0.8045], ["O", "4e", 0.4031, 0.2152, 0.1421], ["O", "4e", 0.485, 0.1758, 0.4524]], "relaxed_in": "r²SCAN", "starting_structure": "a measured one from the Crystallography Open Database"}, "values": {"host_band_gap_eV": 4.74, "stable_charges": [2, 0], "further_charges_may_be_stable": true, "transition_levels": [{"charges": "+2/0", "above_valence_band_eV": 2.68, "below_conduction_band_eV": 2.05}], "formation_energy_with_fermi_level_at_valence_band_top_eV": {"+2": -0.58, "+1": 2.96, "0": 4.79}, "formation_energy_with_fermi_level_in_mid_gap_eV": 4.16, "growth_for_these_energies": {"chemical_potentials_from_elements_at_0_K_eV": {"Ba": -8.67}, "in_equilibrium_with": ["solid H₂O from the Materials Project", "solid Ba(IO₃)₂ from the Materials Project"]}}, "ground_state": {"method": "r²SCAN", "program": "our DFT code", "energy_above_hull_meV_per_atom": 0, "magnetic_order": "none"}, "notes_on_the_results": {"notes": ["Aligned by the mean electrostatic potential, HSE06's valence-band top lies 0.58 eV below r²SCAN's, and its conduction-band bottom 0.32 eV above r²SCAN's, whose gap is 3.84 eV with the supercell's settings. These values leave out spin–orbit coupling, which narrows the ground state's gap by 0.11 eV. Unless it is said below, a deep level stays put while those edges move, so its depth changes by that edge's shift.", "The formation energies and levels are from single points in our DFT code with r²SCAN, at the same k-point, on the structures that VASP relaxed: the perfect cell's and the defect's at charges of +2, +1 and 0. The elements' energies are our DFT code's too, as the chemical potentials are. The structures, the spins and the orbitals that decide which states count are VASP's. So are r²SCAN's own gap and band edges above.", "The level (+2/0) takes more than one electron at once (negative U), and there the charge +1 lies 0.86 eV higher.", "At a charge of +2, it has 8 O at 2.63 to 2.78 Å. At a charge of 0, it has 7 O at 2.57 to 2.93 Å and 1 H at 2.91 Å, and one H atom has moved 1.2 Å away from it.", "By these energies the crystal can't form from H₂, I₂ and O₂ at 1000 K and 1 bar (−0.71 eV for H, −1.06 eV for I and −1.10 eV for O), so the growth that needs the least of those gases is taken, whether or not it is the best. From its element at 0 K, whatever else that would form, it costs 8.67 eV less.", "No run was made at a negative charge, since the search stops where PBEsol shows no level of the defect's own for more electrons, so such a state isn't ruled out.", "With the Fermi level less than 0.29 eV above the valence-band top its energy is below zero, so it would form until it had pushed the Fermi level back.", "The remaining notes are on the crystal's structure and ground state.", "The ground state's band edges weren't searched for again with spin–orbit coupling, so its gap with that may be too wide."]}, "run_times": {"this_property": ["Our DFT code, r²SCAN single point (56 atoms, 12 k-points): 9 s on 16 vCPUs (AMD EPYC).", "Our DFT code, HSE06 single point with band energies (56 atoms, 8 k-points, bands at 2 k-points): 4.8 min on 32 vCPUs (AMD EPYC).", "Our DFT code, r²SCAN single point with band energies (56 atoms, 24 k-points, bands at 4 k-points): 20 s on 16 vCPUs (AMD EPYC).", "Our DFT code, r²SCAN DFPT Γ-point phonons, permittivity and Born charges with their ground state (56 atoms, 12 k-points, further k-points of its own for the field's response): 9.4 min on 16 vCPUs (Intel Xeon).", "pydefect, finite-size charge corrections, 7 runs: 2 s each on 4 vCPUs (Intel Xeon), summing to 14 s.", "Our DFT code, r²SCAN single point, 4 runs (1 k-point): from 94 s (113 atoms, charged cell) to 3.1 min (113 atoms, spin-polarised, charged cell) on 4 vCPUs (Intel Xeon), summing to 8.0 min.", "Its runs, timed or not, include those on the perfect crystal, and any on an element, but not those behind its hull of competing phases."]}}